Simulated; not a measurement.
{"formula": "Ba2ScTeO6", "space_group": "Fm-3m", "property": "magnetic ground state among collinear orders", "method": {"name": "r²SCAN", "program": "dft", "known_error": "On oxides and halides that come out as metals without a U in our tests, it told rightly whether a magnet has a net moment or is an antiferromagnet in 25 of 44, and gave moments to 32 of 38 that have no magnetic order. Its competing phases and elements may have used any of our builds. Put on one zero, their energies agreed within 0.13 meV per atom in nine of ten, but about one magnetic run in fifty ended in another state."}, "notes": ["The values leave out spin–orbit coupling."], "caution": "Some of these results are doubtful; see the notes after them.", "structure": {"cell": {"a": 8.328}, "sites": [["Ba", "8c", 0.25, 0.25, 0.25], ["Sc", "4a", 0, 0, 0], ["Te", "4b", 0.5, 0.5, 0.5], ["O", "24e", 0.253, 0, 0]], "relaxed_in": "r²SCAN", "starting_structure": "a calculated one from the Open Quantum Materials Database"}, "values": {"magnetic_order": "none", "kind_of_order_is_decided_in_this_method": false, "net_moment_μB_per_formula_unit": 0.0, "list_of_orders": [{"order": "parallel spins", "energy_meV_per_magnetic_atom": 0}, {"order": "no moments", "energy_meV_per_magnetic_atom": 2.8}]}, "ground_state": {"method": "r²SCAN", "program": "dft", "energy_above_hull_meV_per_atom": 93}, "notes_on_the_results": {"notes": ["By their coarse meshes of k-points, the list's energies can be several meV off.", "The magnetic order is undecided, since the lowest states are too close to rank with confidence. One of them has a net moment of 0.6 μB per formula unit, and the values are for another.", "This is the lowest state found from two collinear starts. The list's distances and energies, per Te or O atom, are from rougher runs with fewer k-points, on the structure relaxed from parallel spins. With the full k-points, and relaxed only where that promised a gain, this state lies 0.5 meV per Te or O atom below parallel spins. Relaxing this order promised next to no gain, so its structure is the one to which the parallel start relaxed.", "By the formula's charges, its Te has a partly filled s shell, so in the real crystal those ions may split into two valences and open a gap. In our tests BaBiO₃, SrBiO₃ and BiO₂ were metals with one Bi site, but had gaps in lower forms with two."]}}